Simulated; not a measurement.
{"material": "HfO2 with In on 12.5% of the cation sites and Ta on 12.5% of the cation sites, stress-free", "wanted": "its permittivity, stiffness and piezoelectric constants", "series": ["Fluorite oxides with 4 In on cation sites and 4 Ta on cation sites, in a cell of 32 formula units, stress-free: the host changes", "HfO2 with 4 X on cation sites and 4 Ta on cation sites, in a cell of 32 formula units, stress-free: the element X changes", "HfO2 with n In on cation sites and n Ta on cation sites, in a cell of 32 formula units, stress-free: the number n changes"], "method": "Plane-wave PAW DFT in our DFT code, at 0 K, in a neutral periodic cell of 32 formula units, Hf24In4Ta4O64, with a smooth cutoff centred at 570 eV (510 in HSE06). Structures were searched with the learned potential PET-MAD, and relaxed on the forces of r²SCAN+rVV10. The cations are in one fixed quasi-random arrangement. The search for the tetragonal phase leans against forms in which Hf and Zr lose their eighth bond, so such a form can lie lower. The cell's edges are relaxed and its angles held, but for the monoclinic one. Values in r²SCAN, PBEsol, LDA and HSE06 are each relaxed again in that functional, on its own lattice. Gaps are between the last filled and the first empty level on four k-points that include Γ, after a search for lower electronic states. Optical permittivities and Born charges are by perturbation theory, on k-points that our DFT code refines. The ions' harmonic response, the stiffness and the Berry phases are by finite differences on the k-point (¼, ¼, ¼), and in HSE06 on those four points.", "definitions": "Permittivities are relative and at fixed strain, stiffnesses are at fixed field, and piezoelectric constants are the proper ones. All are those of one domain, with no part from moving walls, hopping defects or a change of phase. Axes 1, 2 and 3 are x, y and z, which lie along or near each cell's a, b and c. In the polar phase a is the long axis, and c points along the polarisation as counted from the fluorite structure. The tetragonal phase has a cell like the fluorite's, and its fourfold axis is that of its largest shift, which is usually a. d33f is along c, with the plane across it clamped. A mean is a third of the trace. The effective polar frequency is that at which one vibration with all the Born charges' strength would give the ions' part of the permittivity. The shifts are means along axis 3, for a field or a strain along it, and linearity is tested only there. Coordinations are Hoppe's effective ones.", "known_errors": ["Mean errors of r²SCAN+rVV10 against measurements at room temperature, with marks that were set beforehand: monoclinic and polar fluorites' static permittivity, 17% on 4 values (mark 25%); bulk yttria-stabilised zirconia's static permittivity, 21% on 4 values (mark 20%) and 44% on 1 change with doping, which misses; doped tetragonal and cubic films' static permittivity, 41% on 6 values (mark 25%), which misses; yttria-stabilised zirconia's optical permittivity, 9% on 1 value (mark 10%).", "For HfO2 and its alloys alone, the sizes were off by these amounts: static permittivity −31 to +145% (8 values).", "For ZrO2 and its alloys alone, the sizes were off by these amounts: static permittivity −11 to +27% (6 values); optical permittivity +9% (1 value).", "Laboratories differ by up to about half on these permittivities. Stiffnesses, piezoelectric constants, strained films and uncompensated vacancies weren't checked against measurements.", "Against denser k-meshes, in one or two doped cells, the semilocal permittivities, stiffnesses and e33 moved by 0.2% at most, and the shears' e by under 2%, but the one k-point splits tetragonal HfO2's two equal principal values by up to 6%.", "In 16 polar cells VASP, along our DFT code's patterns of shifts, differed on average by 2.9% in the ions' part of ε33, 3.7% in e33 and 0.6% in C33.", "In 3 doped hafnias, the standard deviation between two or three quasi-random arrangements was 0 to 2% in the monoclinic phase's mean static permittivity, 1 to 5% in the polar one's, 18 to 39% in the tetragonal one's and 7 to 43% in e33.", "In 5 doped zirconias, the standard deviation between two or three quasi-random arrangements was 0 to 1% in the monoclinic phase's mean static permittivity, 1 to 10% in the polar one's, 2 to 7% in the tetragonal one's and 3 to 32% in e33."], "doubts": ["Some of these results are doubtful; see the notes after them."], "phases": {"polar orthorhombic (Pca2₁)": {"mean_static_permittivity": {"r²SCAN+rVV10": 21.9, "r²SCAN": 22.8, "PBEsol": 23.4, "LDA": 22.0, "HSE06": 22.2}, "static_permittivity_11_22_33": {"r²SCAN+rVV10": [19.6, 23.7, 22.4], "r²SCAN": [20.0, 25.0, 23.5], "PBEsol": [21.0, 25.8, 23.5], "LDA": [20.0, 24.3, 21.9], "HSE06": [19.2, 24.2, 23.1]}, "mean_optical_permittivity": {"r²SCAN+rVV10": 4.83, "r²SCAN": 4.8, "PBEsol": 5.26, "LDA": 5.28, "HSE06": 4.49}, "e33_C_per_m2": {"r²SCAN+rVV10": -1.53, "r²SCAN": -1.51, "PBEsol": -1.49, "LDA": -1.58, "HSE06": -1.6}, "e31_C_per_m2": {"r²SCAN+rVV10": -2.16, "r²SCAN": -2.66, "PBEsol": -2.18, "LDA": -1.77, "HSE06": -2.86}, "e32_C_per_m2": {"r²SCAN+rVV10": -1.5, "r²SCAN": -1.58, "PBEsol": -1.46, "LDA": -1.37, "HSE06": -1.6}, "e15_C_per_m2": {"r²SCAN+rVV10": -0.32, "r²SCAN": -0.43, "PBEsol": -0.32, "LDA": -0.23, "HSE06": -0.48}, "e24_C_per_m2": {"r²SCAN+rVV10": 0.61, "r²SCAN": 0.58, "PBEsol": 0.64, "LDA": 0.68, "HSE06": 0.47}, "d33_pm_per_V": {"r²SCAN+rVV10": -2.2, "r²SCAN": -1.9, "PBEsol": -2.2, "LDA": -2.7, "HSE06": -2.2}, "d31_pm_per_V": {"r²SCAN+rVV10": -4.9, "r²SCAN": -7.6, "PBEsol": -5.4, "LDA": -3.3, "HSE06": -9.0}, "d32_pm_per_V": {"r²SCAN+rVV10": -1.3, "r²SCAN": -1.0, "PBEsol": -1.2, "LDA": -1.2, "HSE06": -0.7}, "d15_pm_per_V": {"r²SCAN+rVV10": -3.6, "r²SCAN": -5.2, "PBEsol": -3.9, "LDA": -2.5, "HSE06": -6.1}, "d24_pm_per_V": {"r²SCAN+rVV10": 6.5, "r²SCAN": 6.3, "PBEsol": 7.5, "LDA": 7.4, "HSE06": 5.1}, "d33f_pm_per_V": {"r²SCAN+rVV10": -3.96, "r²SCAN": -3.91, "PBEsol": -4.06, "LDA": -4.11, "HSE06": -4.13}, "C11_C22_C33_GPa": {"r²SCAN+rVV10": [358, 400, 388], "r²SCAN": [315, 394, 386], "PBEsol": [337, 379, 368], "LDA": [386, 400, 384], "HSE06": [294, 398, 389]}, "C23_C13_C12_GPa": {"r²SCAN+rVV10": [132, 102, 142], "r²SCAN": [128, 86, 124], "PBEsol": [128, 100, 136], "LDA": [138, 119, 159], "HSE06": [127, 75, 117]}, "C44_C55_C66_GPa": {"r²SCAN+rVV10": [94, 89, 131], "r²SCAN": [91, 81, 124], "PBEsol": [86, 82, 121], "LDA": [92, 92, 132], "HSE06": [93, 77, 121]}, "Hill_bulk_and_shear_moduli_GPa": {"r²SCAN+rVV10": [210, 112], "r²SCAN": [195, 107], "PBEsol": [200, 104], "LDA": [222, 112], "HSE06": [188, 106]}, "gap_eV": {"r²SCAN+rVV10": 4.14, "r²SCAN": 4.15, "PBEsol": 3.63, "LDA": 3.62, "HSE06": 5.33}, "lattice_constants_A": {"r²SCAN+rVV10": [5.234, 5.008, 5.047], "r²SCAN": [5.256, 5.02, 5.063], "PBEsol": [5.235, 5.01, 5.048], "LDA": [5.185, 4.97, 5.003], "HSE06": [5.256, 5.021, 5.064]}, "what_explains_them_in_r²SCAN+rVV10": {"volume_per_cation_site_A3": 33.07, "density_g_per_cm3": 10.185, "by_element": {"In": {"coordination": 6.5, "bond_A": 2.191, "bader_charge_e": 2.03, "mean_born_charge_e": 3.66, "shift_against_O_pm_per_MV_per_cm": 0.74, "shift_against_O_pm_per_percent_of_strain": -1.36}, "Hf": {"coordination": 6.7, "bond_A": 2.13, "bader_charge_e": 2.73, "mean_born_charge_e": 5.23, "shift_against_O_pm_per_MV_per_cm": 0.72, "shift_against_O_pm_per_percent_of_strain": -1.07}, "Ta": {"coordination": 6.5, "bond_A": 2.041, "bader_charge_e": 3.04, "mean_born_charge_e": 6.2, "shift_against_O_pm_per_MV_per_cm": 0.66, "shift_against_O_pm_per_percent_of_strain": -0.92}, "O": {"coordination": 3.3, "bond_A": 2.12, "bader_charge_e": -1.34, "mean_born_charge_e": -2.58}}, "largest_shear_stress_that_the_held_shape_leaves_GPa": 0.4, "anions'_mean_polar_shift_A": 0.283, "effective_polar_frequency_per_cm": 304, "ions'_part_of_the_permittivity_33": {"linear": 17.6, "between fields of ±1 MV/cm": 17.6}, "with_the_ions_clamped": {"e33_C_per_m2": 0.61, "C33_GPa": 449}, "ions'_part_of_e33_C_per_m2": {"linear": -2.14, "between strains of ±0.5%": -2.14}}}, "tetragonal (P4₂/nmc)": {"mean_static_permittivity": {"r²SCAN+rVV10": 54.9, "r²SCAN": 57.3, "PBEsol": 60.8, "LDA": 39.5}, "static_permittivity's_principal_values": {"r²SCAN+rVV10": [17.3, 45.1, 102.2], "r²SCAN": [17.5, 46.1, 108.3], "PBEsol": [18.4, 43.0, 121.1], "LDA": [18.2, 44.2, 56.1]}, "mean_optical_permittivity": {"r²SCAN+rVV10": 4.78, "r²SCAN": 4.74, "PBEsol": 5.21, "LDA": 5.25}, "Hill_bulk_and_shear_moduli_GPa": {"r²SCAN+rVV10": [165, 51]}, "gap_eV": {"r²SCAN+rVV10": 4.16, "r²SCAN": 4.17, "PBEsol": 3.61, "LDA": 3.55}, "lattice_constants_A": {"r²SCAN+rVV10": [5.231, 5.058, 5.056], "r²SCAN": [5.275, 5.074, 5.066], "PBEsol": [5.232, 5.06, 5.058], "LDA": [5.162, 5.017, 5.017]}, "share_of_Hf_and_Zr_with_eight_bonds_of_those_that_vacancies_allow": {"r²SCAN+rVV10": 0.54, "r²SCAN": 0.33, "PBEsol": 0.42, "LDA": 0.62}, "no_value": {"HSE06": "It relaxed to a structure nearer to the Pbcn phase. It ended 0.08 Å rms from the pure Pbcn phase, with 0 atoms over 0.7 Å from its sites, and 0% of the way to the monoclinic phase."}, "what_explains_them_in_r²SCAN+rVV10": {"volume_per_cation_site_A3": 33.44, "density_g_per_cm3": 10.072, "by_element": {"In": {"coordination": 5.8, "bond_A": 2.165, "bader_charge_e": 2.02, "mean_born_charge_e": 3.6, "shift_against_O_pm_per_MV_per_cm": 2.03}, "Hf": {"coordination": 6.5, "bond_A": 2.127, "bader_charge_e": 2.74, "mean_born_charge_e": 5.26, "shift_against_O_pm_per_MV_per_cm": 1.78}, "Ta": {"coordination": 5.5, "bond_A": 1.989, "bader_charge_e": 3.02, "mean_born_charge_e": 6.06, "shift_against_O_pm_per_MV_per_cm": 2.27}, "O": {"coordination": 3.1, "bond_A": 2.111, "bader_charge_e": -1.34, "mean_born_charge_e": -2.57}}, "largest_shear_stress_that_the_held_shape_leaves_GPa": 1.0, "anions'_mean_tetragonal_shift_along_a_b_c_A": [0.32, 0.06, 0.02], "effective_polar_frequency_per_cm": 176, "ions'_part_of_the_permittivity_33": {"linear": 42.8, "between fields of ±1 MV/cm": 43.9}}}, "monoclinic (P2₁/c)": {"mean_static_permittivity": {"r²SCAN+rVV10": 18.2, "r²SCAN": 18.6, "PBEsol": 19.3, "LDA": 18.4, "HSE06": 18.1}, "static_permittivity's_principal_values": {"r²SCAN+rVV10": [14.8, 19.3, 20.6], "r²SCAN": [15.2, 19.6, 21.1], "PBEsol": [15.7, 20.3, 21.9], "LDA": [14.9, 19.4, 20.9], "HSE06": [14.9, 18.9, 20.5]}, "mean_optical_permittivity": {"r²SCAN+rVV10": 4.68, "r²SCAN": 4.64, "PBEsol": 5.08, "LDA": 5.11, "HSE06": 4.34}, "Hill_bulk_and_shear_moduli_GPa": {"r²SCAN+rVV10": [176, 95]}, "gap_eV": {"r²SCAN+rVV10": 3.9, "r²SCAN": 3.89, "PBEsol": 3.36, "LDA": 3.36, "HSE06": 5.03}, "lattice_constants_A": {"r²SCAN+rVV10": [5.252, 5.084, 5.178], "r²SCAN": [5.297, 5.109, 5.172], "PBEsol": [5.272, 5.095, 5.17], "LDA": [5.207, 5.044, 5.139], "HSE06": [5.307, 5.12, 5.16]}, "what_explains_them_in_r²SCAN+rVV10": {"angles_deg": [90.0, 90.0, 99.0], "volume_per_cation_site_A3": 34.15, "density_g_per_cm3": 9.863, "by_element": {"In": {"coordination": 6.4, "bond_A": 2.181, "bader_charge_e": 2.03, "mean_born_charge_e": 3.62, "shift_against_O_pm_per_MV_per_cm": 0.58}, "Hf": {"coordination": 6.7, "bond_A": 2.125, "bader_charge_e": 2.72, "mean_born_charge_e": 5.17, "shift_against_O_pm_per_MV_per_cm": 0.53}, "Ta": {"coordination": 6.5, "bond_A": 2.04, "bader_charge_e": 3.04, "mean_born_charge_e": 6.18, "shift_against_O_pm_per_MV_per_cm": 0.53}, "O": {"coordination": 3.4, "bond_A": 2.118, "bader_charge_e": -1.34, "mean_born_charge_e": -2.55}}, "largest_shear_stress_that_the_held_shape_leaves_GPa": 0.5, "effective_polar_frequency_per_cm": 337, "ions'_part_of_the_permittivity_33": {"linear": 14.5, "between fields of ±1 MV/cm": 14.5}}}}, "changes": {"from": "HfO2, stress-free", "the polar phase's mean static permittivity": {"r²SCAN+rVV10": 1.0, "r²SCAN": 1.2, "PBEsol": 1.1, "LDA": 0.9, "HSE06": 1.4, "methods_agree_on_the_sign": "yes"}, "the polar phase's e33, in C/m²": {"r²SCAN+rVV10": -0.13, "r²SCAN": -0.24, "PBEsol": -0.15, "LDA": -0.11, "HSE06": -0.3, "methods_agree_on_the_sign": "yes"}, "the polar phase's d33 with its plane clamped, in pm/V": {"r²SCAN+rVV10": -0.54, "r²SCAN": -0.81, "PBEsol": -0.64, "LDA": -0.47, "HSE06": -1.02, "methods_agree_on_the_sign": "yes"}, "the tetragonal phase's mean static permittivity": {"r²SCAN+rVV10": -24.7, "r²SCAN": -64.8, "PBEsol": -24.6, "LDA": -16.7, "methods_agree_on_the_sign": "yes"}, "the monoclinic phase's mean static permittivity": {"r²SCAN+rVV10": 0.9, "r²SCAN": 1.0, "PBEsol": 1.1, "LDA": 0.9, "HSE06": 1.1, "methods_agree_on_the_sign": "yes"}}, "r²SCAN+rVV10_structure_of_the_polar_phase": {"cell_A": [[10.468, 0.0, 0.0], [0.0, 10.016, 0.0], [0.0, 0.0, 10.094]], "fractional_positions": {"In": "0.9845 0.9949 0.9954; 0.5131 0.7538 0.7452; 0.4809 0.4964 0.4980; 0.2339 0.2510 0.9958", "Hf": "0.9819 0.9922 0.5000; 0.0134 0.7600 0.7491; 0.0132 0.7610 0.2475; 0.9859 0.4918 0.9999; 0.9848 0.4935 0.4998; 0.0175 0.2579 0.7482; 0.0193 0.2570 0.2495; 0.7640 0.9894 0.7521; 0.7672 0.9911 0.2490; 0.7340 0.7610 0.0016; 0.7315 0.7602 0.5005; 0.7679 0.4925 0.2480; 0.7338 0.2571 0.0018; 0.7350 0.2590 0.4997; 0.4836 0.9880 0.9990; 0.4850 0.9910 0.5041; 0.5171 0.7597 0.2513; 0.4846 0.4917 0.0020; 0.5158 0.2589 0.7504; 0.2659 0.9892 0.7515; 0.2648 0.9919 0.2477; 0.2350 0.7591 0.0019; 0.2337 0.7618 0.5027; 0.2341 0.2584 0.5029", "Ta": "0.7677 0.4903 0.7509; 0.5174 0.2589 0.2513; 0.2675 0.4906 0.7533; 0.2661 0.4904 0.2500", "O": "0.8656 0.8479 0.8711; 0.8812 0.8553 0.6244; 0.8669 0.8561 0.3753; 0.8774 0.8508 0.1276; 0.9333 0.5837 0.8121; 0.8137 0.5885 0.5780; 0.9338 0.5912 0.3210; 0.8164 0.5877 0.0678; 0.8614 0.3593 0.8721; 0.8855 0.3583 0.6254; 0.8658 0.3580 0.3755; 0.8856 0.3559 0.1240; 0.9291 0.0925 0.8087; 0.8132 0.0897 0.5660; 0.9317 0.0914 0.3206; 0.8099 0.0901 0.0714; 0.6205 0.8910 0.8762; 0.6328 0.9019 0.6219; 0.6172 0.8994 0.3736; 0.6304 0.8956 0.1259; 0.6890 0.6448 0.8197; 0.5659 0.6692 0.5570; 0.6839 0.6600 0.3177; 0.5662 0.6598 0.0685; 0.6175 0.3967 0.8756; 0.6450 0.3940 0.6326; 0.6102 0.3884 0.3727; 0.6343 0.3924 0.1276; 0.6797 0.1585 0.8248; 0.5644 0.1657 0.5686; 0.6812 0.1658 0.3133; 0.5610 0.1647 0.0779; 0.3633 0.8573 0.8792; 0.3773 0.8574 0.6239; 0.3672 0.8592 0.3745; 0.3849 0.8498 0.1256; 0.4254 0.5829 0.8223; 0.3080 0.5920 0.5838; 0.4255 0.5891 0.3061; 0.3112 0.5834 0.0740; 0.3649 0.3586 0.8748; 0.3793 0.3565 0.6293; 0.3615 0.3546 0.3680; 0.3926 0.3583 0.1334; 0.4334 0.0907 0.8203; 0.3168 0.0896 0.5670; 0.4380 0.1010 0.3186; 0.3196 0.0812 0.0721; 0.1190 0.8880 0.8741; 0.1302 0.8971 0.6251; 0.1152 0.8904 0.3759; 0.1389 0.8873 0.1301; 0.1838 0.6513 0.8151; 0.0630 0.6648 0.5647; 0.1862 0.6506 0.3160; 0.0627 0.6624 0.0642; 0.1190 0.4006 0.8711; 0.1367 0.4012 0.6275; 0.1213 0.3989 0.3756; 0.1365 0.4051 0.1314; 0.1809 0.1592 0.8057; 0.0628 0.1675 0.5631; 0.1844 0.1586 0.3233; 0.0660 0.1646 0.0765"}}, "notes_on_the_results": {"doubts": ["In every method the tetragonal cell has distorted with the cell's own period, and only 33 to 62% of the Hf and Zr that could have eight bonds keep them. That can halve its permittivity."]}, "run_times": ["one phase's search with PET-MAD, and its r²SCAN+rVV10 relaxations in our DFT code, 6 runs (96 atoms): 229 to 886 s each on 8 vCPUs (AMD EPYC).", "r²SCAN+rVV10 relaxations and responses to fields and strains, for 3 phases, in our DFT code (96 atoms): 277 s on one H200.", "the phases relaxed again in r²SCAN, in our DFT code, with steps from PET-MAD (96 atoms): 240 s on 8 vCPUs (AMD EPYC).", "r²SCAN relaxations and responses to fields and strains, for 3 phases, in our DFT code (96 atoms): 157 s on one H200.", "the phases relaxed again in PBEsol, in our DFT code, with steps from PET-MAD (96 atoms): 141 s on 8 vCPUs (AMD EPYC).", "PBEsol relaxations and responses to fields and strains, for 3 phases, in our DFT code (96 atoms): 135 s on one H200.", "the phases relaxed again in LDA, in our DFT code, with steps from PET-MAD (96 atoms): 182 s on 8 vCPUs (AMD EPYC).", "LDA relaxations and responses to fields and strains, for 3 phases, in our DFT code (96 atoms): 91 s on one H200.", "HSE06 relaxations and responses to fields and strains, for 3 phases, in our DFT code (96 atoms): 495 s on one H200."]}